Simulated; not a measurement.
{"formula": "CaThSi2O7", "space_group": "C2", "property": "Bader charges", "method": {"name": "r²SCAN, with Bader's analysis of the density", "program": "our DFT code", "known_error": "In our tests on over 100 crystals, our DFT code's and VASP's mean charges of an element differed by 0.01 e in the median, and by about 0.3 e at most, in perchlorates, where our DFT code's match a calculation with all the electrons."}, "notes": ["Sites are numbered by element in the order of the structure's list, and are given only where an element's atoms differ by 0.05 e or more.", "A Bader charge is not an oxidation state: in a salt it's usually smaller, and in an alloy it also counts how the atoms share the space.", "Our own script averages the atoms' charges, and gives any maximum of the density on a bond between two like atoms of a non-metal or metalloid to those atoms.", "The values leave out spin–orbit coupling.", "The remaining notes are on the crystal's structure and ground state.", "The gap in r²SCAN is typically 20 to 30% too narrow, by our tests."], "structure": {"cell": {"a": 7.049, "b": 9.202, "c": 4.781, "beta": 101.44}, "sites": [["Ca", "2a", 0, 0, 0], ["Th", "2a", 0, 0.6111, 0], ["Si", "4c", 0.2144, 0.3033, 0.4159], ["O", "2b", 0, 0.3031, 0.5], ["O", "4c", 0.1279, 0.8023, 0.2861], ["O", "4c", 0.2297, 0.4491, 0.228], ["O", "4c", 0.24, 0.1581, 0.2308]], "relaxed_in": "r²SCAN", "starting_structure": "a calculated one from the Alexandria database"}, "values": {"mean_charges_e": {"Ca": 1.64, "Th": 2.85, "Si": 3.33, "O": -1.59}, "charges_of_unlike_sites_e": {"O1": -1.71, "O2": -1.56, "O3": -1.57, "O4": -1.58}, "mean_basin_volumes_Å3": {"Ca": 12.4, "Th": 18.8, "Si": 2.8, "O": 16.5}}, "ground_state": {"method": "r²SCAN", "program": "our DFT code", "energy_above_hull_meV_per_atom": 46, "magnetic_order": "none"}, "run_times": {"this_property": ["Our DFT code, r²SCAN single point with Bader charges (11 atoms, 288 k-points): 53 s on 4 vCPUs (Intel Xeon)."]}}